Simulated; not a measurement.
{"formula": "Mn3VSe8", "space_group": "R-3m", "property": "magnetic ground state among collinear orders", "method": {"name": "r²SCAN+rVV10", "program": "dft", "known_error": "On metals of V to Ni other than oxides and halides in our tests, it told rightly whether a magnet has a net moment or is an antiferromagnet in 82 of 96, made strong magnets' net moments 14% too large on average, and gave moments to 13 of 22 that have no magnetic order. Its competing phases and elements may have used any of our builds. Put on one zero, their energies agreed within 0.13 meV per atom in nine of ten, but about one magnetic run in fifty ended in another state."}, "notes": ["The moments are spins alone, and a site's is that within a sphere whose radius is about 0.4 of its atom's shortest bond.", "A label such as Se1 counts that element's sites, in the structure's order.", "The polarisation is averaged over about 0.1 eV.", "Moments that are too large can reverse the polarisation's sign, as they do in iron.", "In our tests, without rVV10, r²SCAN made most magnetic metals' net moments too large, a few by over half. A weak moment can be several times too large, and even a large one may not be real.", "Without a U, r²SCAN+rVV10 can turn an insulating sulfide or selenide with moments into a metal, as r²SCAN did GaV₄S₈ in our tests, though most such metals had no gap in HSE06 either."], "caution": "Some of these results are doubtful; see the notes after them.", "structure": {"cell": {"a": 7.033, "c": 18.01}, "sites": [["Mn", "9d", 0.5, 0, 0.5], ["V", "3b", 0, 0, 0.5], ["Se", "6c", 0, 0, 0.2459], ["Se", "18h", 0.1658, 0.8342, 0.0868]], "relaxed_in": "r²SCAN+rVV10", "starting_structure": "a calculated one from the Alexandria database"}, "values": {"magnetic_order": "ferromagnetic", "kind_of_order_is_decided_in_this_method": true, "net_moment_μB_per_formula_unit": 10.08, "magnetisation_T": 0.46, "site_moments_μB": {"Mn": 3.31, "V": 1.45, "Se1": -0.18, "Se2": -0.19}, "spin_polarisation_at_fermi_level_percent": 74, "list_of_orders": [{"order": "parallel spins", "energy_meV_per_magnetic_atom": 0}, {"order": "spins opposed in none of the Mn–Mn pairs at 3.51 Å and all at 6.35 Å", "energy_meV_per_magnetic_atom": 5.7}, {"order": "spins opposed in 1/3 of the Mn–Mn pairs at 3.51 Å and 1/6 at 6.35 Å", "energy_meV_per_magnetic_atom": 50}, {"order": "spins opposed in 1/3 of the Mn–Mn pairs at 3.51 Å and 1/3 at 6.35 Å", "energy_meV_per_magnetic_atom": 50}, {"order": "Mn opposed to V", "energy_meV_per_magnetic_atom": 82}]}, "ground_state": {"method": "r²SCAN+rVV10", "program": "dft", "energy_above_hull_meV_per_atom": 14}, "notes_on_the_results": {"notes": ["By their coarse meshes of k-points, the list's energies can be several meV off.", "This is the lowest state found from 16 collinear starts. The list's distances and energies, per Mn or V atom, are from rougher runs with fewer k-points, on the structure relaxed from parallel spins. With the two compared states relaxed and with the full k-points, the best other state lies 5.5 meV per Mn or V atom higher. The list leaves out further states, from +54 up.", "It isn't a half-metal: the minority spin has a gap of 0.36 eV, but the Fermi level lies 0.19 eV below it."]}}